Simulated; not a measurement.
{"formula": "LiAcOBr2", "space_group": "P4/nmm", "property": "effective masses", "method": {"name": "r²SCAN without spin–orbit coupling or phonons, as the bare bands' conductivity masses, averaged over each edge's carriers at 300 K", "program": "The DFT code and BoltzTraP2 26.3.1", "known_error": "In our tests against HSE06 with spin–orbit coupling, r²SCAN's mean masses were 8% off for the electrons of 12 semiconductors and 13% off for the holes of nine, which were mostly too light."}, "notes": ["A carrier's mass is the harmonic mean over directions.", "The distance to the next band is the least at one k-point, among the states within 0.1 eV of the edge.", "Spin–orbit coupling on its heavy atoms can change the masses markedly.", "Values are capped at 50 mₑ. A heavier mass is only rough, and the interpolation's noise can make it far too light.", "The remaining notes are on the crystal's structure and ground state.", "The gap in r²SCAN is typically 20 to 30% too narrow, by our tests.", "With spin–orbit coupling a gap in r²SCAN is usually too narrow, so it needn't be nearer the real one than the gap without."], "structure": {"origin_choice": 2, "cell": {"a": 4.229, "c": 13.166}, "sites": [["Li", "2c", 0.25, 0.25, 0.4123], ["Ac", "2c", 0.25, 0.25, 0.9025], ["O", "2a", 0.75, 0.25, 0], ["Br", "2c", 0.25, 0.25, 0.2129], ["Br", "2c", 0.25, 0.25, 0.6046]], "relaxed_in": "r²SCAN", "starting_structure": "a calculated one from the Alexandria database"}, "values": {"electron_mass_mₑ": 0.68, "electron_masses_by_direction_mₑ": {"in the ab plane": 0.45, "along c": "over 50"}, "electron_density_of_states_mass_mₑ": 1.2, "effective_density_of_conduction_states_at_300_K_per_cm3": 3.4e+19, "conduction_bottom_at": "Γ", "distance_to_the_next_conduction_band_eV": 0.55, "hole_mass_mₑ": 2.9, "hole_masses_by_direction_mₑ": {"in the ab plane": 2.4, "along c": 4.8}, "hole_density_of_states_mass_mₑ": 3.8, "effective_density_of_valence_states_at_300_K_per_cm3": 1.9e+20, "valence_top_at": "Γ", "distance_to_the_next_valence_band_eV": 0.0}, "ground_state": {"method": "r²SCAN", "program": "dft", "energy_above_hull_meV_per_atom": 33, "magnetic_order": "none"}, "notes_on_the_results": {"notes": ["Electrons, whose edge lies at Γ: 0.45 mₑ in the ab plane and 570 along c, with a harmonic mean of 0.68. Their density-of-states mass, with all bands and valleys, is 1.22 mₑ. At the edge's own wavevector, the next band lies 0.55 eV higher. Among the states within 0.1 eV of the edge, that vertical distance is no smaller.", "Two bands meet at the valence top, to within 5 meV."]}, "run_times": {"this_property": ["r²SCAN single point with band energies, 4 runs (10 atoms, 36 k-points): from 6 s (bands at 17 k-points) to 16 s (bands at 40 k-points) on 4 vCPUs, summing to 39 s.", "r²SCAN single point with band energies, 3 runs (10 atoms, 36 k-points): from 8 s (bands at 111 k-points) to 16 s (bands at 320 k-points) on 16 vCPUs (Intel Xeon), summing to 38 s.", "BoltzTraP2, band interpolation and Boltzmann transport (10 atoms, 6 bands, 247 irreducible k-points): 13 s on 4 vCPUs (AMD EPYC).", "Together these used 14 vCPU-minutes."]}}